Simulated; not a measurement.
{"formula": "Ba3ZnON2", "space_group": "P4/mmm", "property": "point defect", "of": {"defect": "N vacancy"}, "method": {"name": "r²SCAN supercell at one k-point, searched from several starting structures in PBEsol, relaxed in VASP, given its energies by single points in our DFT code, corrected for its size, and set against HSE06's band edges", "program": "VASP 6.6.1 for the supercells' structures, with our DFT code for their energies, our DFT code for the band edges and the permittivity, and pydefect 0.10.1 for the correction", "known_error": "Seven anion vacancies' levels were 0.6 eV from measured ones on average; formation energies were 0.5 eV off for Schottky and Frenkel pairs, nearly all in halides, and a like calculation of neutral oxygen vacancies was 0.8 eV off. All those tests but the oxygen vacancies' had VASP's energies for the supercells, and not our DFT code's. The cells weren't relaxed again in our DFT code, which would usually change the energies only slightly."}, "notes": ["Charges from +3 to +1 were calculated, in a supercell of 56 atoms whose images lie 11.6 Å apart. There, at one mean-value k-point, away from Γ, VASP relaxed four defect structures with PBEsol, and then, with r²SCAN, the best at each charge that the defect held. A relaxation stops, often at its first step in the second functional, once it is predicted to gain under 4 meV more in the first or 8 meV in the second, and that gain is counted. One that runs out of steps may have up to 50 meV left. The size correction (after Kumagai and Oba) uses a static permittivity of 53 to 56 by axis."], "caution": "Some of these results are doubtful; see the notes after them.", "structure": {"cell": {"a": 4.107, "c": 9.167}, "sites": [["Ba", "1a", 0, 0, 0], ["Ba", "2h", 0.5, 0.5, 0.2818], ["Zn", "1b", 0, 0, 0.5], ["O", "1c", 0.5, 0.5, 0], ["N", "2g", 0, 0, 0.3011]], "relaxed_in": "r²SCAN", "starting_structure": "a calculated one from the Materials Project"}, "values": {"host_band_gap_eV": 1.29, "stable_charges": [1, 0], "further_charges_may_be_stable": true, "transition_levels": [{"charges": "+1/0", "above_valence_band_eV": 1.29, "below_conduction_band_eV": 0.0, "kind": "shallow donor"}], "formation_energy_with_fermi_level_at_valence_band_top_eV": {"+2": -0.73, "+1": -1.02, "0": 0.27}, "formation_energy_with_fermi_level_in_mid_gap_eV": -0.38, "growth_for_these_energies": {"favours_the_defect": "most", "chemical_potentials_from_elements_at_0_K_eV": {"N": -1.03}, "in_equilibrium_with": ["the phases into which the crystal would decompose, in its place", "solid Ba₂ZnN₂ from the Materials Project", "solid Ba₁₂N₇ from our own calculations", "solid BaZn₅ from the Materials Project"]}}, "ground_state": {"method": "r²SCAN", "program": "our DFT code", "energy_above_hull_meV_per_atom": 9, "magnetic_order": "none"}, "notes_on_the_results": {"notes": ["Aligned by the mean electrostatic potential, HSE06's valence-band top lies 0.48 eV below r²SCAN's, and its conduction-band bottom 0.21 eV above r²SCAN's, whose gap is 0.60 eV with the supercell's settings. Unless it is said below, a deep level stays put while those edges move, so its depth changes by that edge's shift.", "The formation energies and levels are from single points in our DFT code with r²SCAN, at the same k-point, on the structures that VASP relaxed: the perfect cell's and the defect's at charges of +2 and +1. The elements' energies are our DFT code's too, as the chemical potentials are. The structures, the spins, the orbitals that decide which states count and the band masses are VASP's. So are r²SCAN's own gap and band edges above.", "The level (+1/0) is shallow: no supercell had that charge, and a hydrogen-like model with a calculated band mass of 0.57 free-electron masses binds it by under 0.01 eV.", "At a charge of +1, its nearest Zn (at first 1.82 Å away) moves about 0.05 Å inwards.", "These energies put the crystal 9 meV per atom above its competing phases of other formulas, which is within the functional's error, so it is taken as level with them, which narrows the chemical potentials' range or fixes them.", "No run was made at a charge of 0, so a deeper state there isn't ruled out. No run was made at a negative charge, since the search stops where PBEsol shows no level of the defect's own for more electrons, so such a state isn't ruled out.", "N₂ and O₂ are taken as no richer than at 1000 K and 1 bar, and all else is at 0 K. With the Fermi level less than 1.02 eV above the valence-band top its energy is below zero, so it would form until it had pushed the Fermi level back.", "At a charge of +2, where it isn't stable, the last carriers may be the band's own, which only so small a cell holds near the defect.", "The remaining notes are on the crystal's structure and ground state.", "At its size, the gap in r²SCAN is typically 20 to 40% too narrow, by our tests, and can be under half the real one."]}, "run_times": {"this_property": ["Our DFT code, r²SCAN single point (7 atoms, 64 k-points): 7 s on 4 vCPUs (Intel Xeon).", "Our DFT code, HSE06 single point with band energies (7 atoms, 147 k-points, bands at 2 k-points): 57 s on 16 vCPUs (Intel Xeon).", "Our DFT code, r²SCAN single point with band energies (7 atoms, 128 k-points, bands at 4 k-points): 9 s on 4 vCPUs (Intel Xeon).", "Our DFT code, r²SCAN DFPT Γ-point phonons, permittivity and Born charges with their ground state (7 atoms, 256 k-points, further k-points of its own for the field's response): 50 s on 16 vCPUs (AMD EPYC).", "Our DFT code, r²SCAN DFPT Γ-point phonons with their ground state (7 atoms, 968 k-points): 51 s on 16 vCPUs (AMD EPYC).", "pydefect, finite-size charge corrections, 6 runs: 2 to 3 s each on 4 vCPUs (AMD EPYC), summing to 14 s.", "Our DFT code, r²SCAN single point, 3 runs (1 k-point): from 20 s (55 atoms, charged cell) to 1.8 min (55 atoms, spin-polarised, charged cell) on 4 vCPUs (Intel Xeon), summing to 3.4 min.", "Its runs, timed or not, include those on the perfect crystal, and any on an element, but not those behind its hull of competing phases."]}}